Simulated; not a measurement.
{"formula": "Ba2Ag2Zn", "space_group": "C2/m", "property": "relaxed structure and formation energy", "method": {"name": "r²SCAN", "program": "dft", "known_error": "On alloys and other crystals with few anions or none in our tests, it missed measured formation enthalpies by 0.05 eV per atom and volumes by 1.5% on average. Its competing phases and elements may have used any of our builds. Put on one zero, their energies agreed within 0.13 meV per atom in nine of ten, but about one magnetic run in fifty ended in another state."}, "notes": ["A learned potential took the relaxation's first steps, and DFT finished it. No distortion of lower symmetry was looked for, except any that an order of spins or orbitals brings, so the crystal may be unstable against one.", "The hull is built from a list of measured and predicted phases of these elements, in the same method. Most of those were relaxed by a learned potential and then loosely by DFT, which in a few left the potential's cell as it was.", "In our tests the cohesive energies of 22 transition metals missed by 0.4 eV per atom on average, and a compound carries its elements' errors in proportion.", "The states at the Fermi level are averaged over about 0.1 eV.", "A label such as Ba1 counts that element's sites, in the structure's order.", "The formation energy is relative to bcc Ba, fcc Ag and hcp Zn.", "Our list of phases has no other structure of this formula, so none was compared."], "values": {"formation_energy_eV_per_atom": -0.25, "energy_above_hull_meV_per_atom": 18, "cohesive_energy_eV_per_atom": 2.51, "band_gap_eV": 0.0, "states_at_fermi_level_per_eV_per_atom": 0.62, "unenhanced_sommerfeld_coefficient_mJ_per_K2_per_mol_of_atoms": 1.45, "density_g_per_cm3": 5.77, "volume_Å3_per_atom": 31.97, "magnetic_order": "none", "dimensions_of_bonding": 3, "is_polar": false, "nearest_neighbours_Å": {"Ag–Zn": 2.69, "Ba–Ag": 3.39}, "neighbours": {"Ba1": "6 Ag at 3.39 to 3.70 Å, 2 Zn at 3.47 Å and 3 Ba (1 at 4.21 and 2 at 4.29 Å)", "Ba2": "7 Ag at 3.49 to 3.66 Å and 4 Zn (3 at 3.53 and 1 at 3.57 Å)", "Ag1": "2 Zn at 2.69 Å, 1 Ag at 2.86 Å and 6 Ba at 3.39 to 3.64 Å", "Ag2": "1 Zn at 2.77 Å, 1 Ag at 3.00 Å (Zn–Ag–Ag 117°) and 7 Ba at 3.40 to 3.70 Å", "Zn": "3 Ag (2 at 2.69 and 1 at 2.77 Å) and 6 Ba (2 at 3.47, 3 at 3.53 and 1 at 3.57 Å)"}, "lowest_mixture_of_other_formulas": [{"formula": "BaAg", "space_group": "Pnma", "share_of_atoms": 0.64, "formation_energy_eV_per_atom": -0.267, "structure_is_from": "the Materials Project"}, {"formula": "BaZn5", "space_group": "Cmcm", "share_of_atoms": 0.24, "formation_energy_eV_per_atom": -0.26, "structure_is_from": "the Materials Project"}, {"formula": "BaAg2", "space_group": "P6/mmm", "share_of_atoms": 0.12, "formation_energy_eV_per_atom": -0.291, "structure_is_from": "the Materials Project"}], "energy_above_that_mixture_meV_per_atom": 18}, "structure": {"cell": {"a": 12.309, "b": 4.709, "c": 12.374, "beta": 116.97}, "sites": [["Ba", "4i", 0.0919, 0, 0.3923], ["Ba", "4i", 0.3034, 0, 0.8561], ["Ag", "4i", 0.049, 0, 0.9148], ["Ag", "4i", 0.3873, 0, 0.3806], ["Zn", "4i", 0.4223, 0, 0.1749]], "relaxed_in": "r²SCAN", "before_relaxation": {"source": "a calculated one from the Alexandria database", "space_group": "C2/m", "cell": {"a": 12.362, "b": 4.773, "c": 12.49, "beta": 117.57}, "sites": [["Ba", "4i", 0.0912, 0, 0.3923], ["Ba", "4i", 0.3051, 0, 0.8545], ["Ag", "4i", 0.0513, 0, 0.9163], ["Ag", "4i", 0.3835, 0, 0.3806], ["Zn", "4i", 0.419, 0, 0.1739]]}}, "notes_on_the_results": {"notes": ["The BaAg₂ in the mixture lies 7 meV per atom below a measured form, which is in space group Imma (COD 2009180).", "The relaxed crystal is itself among the listed phases, one from Alexandria.", "No lower state came from starting with parallel or opposed spins."]}, "run_times": {"relaxation_and_ground_state": ["The learned potential PET-MAD, first guess at the structure, which DFT may not use (10 atoms): 16 s on 4 vCPUs (Intel Xeon).", "r²SCAN single point, 4 runs (10 atoms): from 19 s (120 k-points, light settings) to 41 s (40 k-points, spin-polarised) on 4 vCPUs (AMD EPYC), summing to 1.7 min.", "r²SCAN single point, 9 runs: from 11 s (10 atoms, 120 k-points, spin-polarised, light settings) to 35 s (20 atoms, 72 k-points, spin-polarised, light settings) on 16 vCPUs (AMD EPYC), summing to 2.6 min.", "r²SCAN relaxation (10 atoms, 135 k-points, 4 steps): 13 s on 16 vCPUs (AMD EPYC).", "r²SCAN single point with band energies (10 atoms, 180 k-points, bands at 218 k-points): 20 s on 16 vCPUs (AMD EPYC).", "Together these used 59 vCPU-minutes."]}}